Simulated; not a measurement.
{"formula": "K5WO6", "space_group": "C2/m", "property": "Bader charges", "method": {"name": "r²SCAN, with Bader's analysis of the density", "program": "our DFT code", "known_error": "In our tests on over 100 crystals, our DFT code's and VASP's mean charges of an element differed by 0.01 e in the median, and by about 0.3 e at most, in perchlorates, where our DFT code's match a calculation with all the electrons."}, "notes": ["A Bader charge is not an oxidation state: in a salt it's usually smaller, and in an alloy it also counts how the atoms share the space.", "Our own script averages the atoms' charges, and gives any maximum of the density on a bond between two like atoms of a non-metal or metalloid to those atoms.", "Electrons between the atoms, as in an electride, count as an atom's unless the density has a maximum there.", "The values leave out spin–orbit coupling.", "The remaining notes are on the crystal's structure and ground state.", "Without a U, r²SCAN can turn an insulating oxide or halide with moments into a metal.", "r²SCAN can give a metal moments that are too large, or that the real one lacks, and can choose the wrong order."], "caution": "The crystal's structure or ground state is in some doubt; see the notes after the results.", "values": {"mean_charges_e": {"K": 0.83, "W": 3.11, "O": -1.21}, "mean_basin_volumes_Å3": {"K": 19.5, "W": 8.8, "O": 16.2}}, "structure": {"cell": {"a": 6.393, "b": 10.952, "c": 6.218, "beta": 110.75}, "sites": [["K", "2a", 0, 0, 0], ["K", "4g", 0, 0.3292, 0], ["K", "4h", 0, 0.167, 0.5], ["W", "2d", 0, 0.5, 0.5], ["O", "4i", 0.3176, 0, 0.691], ["O", "8j", 0.189, 0.3751, 0.6946]], "relaxed_in": "r²SCAN", "starting_structure": "a calculated one from the Alexandria database"}, "ground_state": {"method": "r²SCAN", "program": "our DFT code", "energy_above_hull_meV_per_atom": 92, "magnetic_order": "ferromagnetic", "kind_of_order_is_decided_in_this_method": false}, "notes_on_the_results": {"notes": ["The remaining notes are on the crystal's structure and ground state.", "The magnetic order is undecided, since the lowest states are too close to rank with confidence.", "The ground state's Fermi level lies about 0.2 eV below a gap of about 3.7 eV, with 1 hole between them for every 12 atoms."]}, "run_times": {"this_property": ["Our DFT code, r²SCAN single point with Bader charges (12 atoms, 8×8×8 k-mesh, spin-polarised): 75 s on 16 vCPUs (Intel Xeon)."]}}